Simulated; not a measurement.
{"formula": "Li2ZrN2", "space_group": "P-3m1", "property": "refractive index and optical absorption", "method": {"name": "r²SCAN by independent particles, moved to HSE06's gap, without excitons, local fields, phonons or spin–orbit coupling", "program": "dft", "known_error": "In our tests on 54 crystals with direct gaps over 1.2 eV, it missed the refractive index measured below the gap by 3% on average, while Abbe numbers were about a quarter too high, and absorption near the edge was often only half the measured."}, "notes": ["The onsets share the error of HSE06's gap. In our tests on 150 semiconductors to which it gave 1 to 4 eV, HSE06 missed the measured gap by 0.3 eV on average, and was up to about 1 eV too narrow in ionic ones.", "The remaining notes are on the crystal's structure and ground state.", "The gap in r²SCAN is typically 20 to 30% too narrow, by our tests."], "values": {"refractive_index_at_long_wavelengths": 2.53, "electronic_permittivity": 6.4, "refractive_index_at_589_nm": 2.69, "refractive_index_at_589_nm_by_polarisation": {"across c": 2.79, "along c": 2.45}, "birefringence_at_long_wavelengths": 0.276, "birefringence_at_589_nm": 0.343, "abbe_number": 12, "onset_of_direct_absorption_at_1_per_μm_eV": 3.54, "onset_above_band_gap_eV": 0.77, "onset_of_direct_absorption_at_10_per_μm_eV": 3.65, "direct_absorption_at_589_nm_per_μm": 0, "efficiency_of_an_ideal_solar_cell_0.5_μm_thick_by_direct_absorption_percent": 0.8}, "structure": {"cell": {"a": 3.279, "c": 5.428}, "sites": [["Li", "2d", "1/3", "2/3", 0.3842], ["Zr", "1a", 0, 0, 0], ["N", "2d", "1/3", "2/3", 0.777]], "relaxed_in": "r²SCAN", "starting_structure": "a calculated one from the Materials Project"}, "ground_state": {"method": "r²SCAN", "program": "dft", "energy_above_hull_meV_per_atom": 0, "magnetic_order": "none"}, "notes_on_the_results": {"notes": ["Every transition is moved up by 0.74 eV, which makes the least direct gap 3.54 eV, as in HSE06. The band gap in HSE06 is 2.77 eV, and without phonons nothing is absorbed between the two.", "The transition across r²SCAN's least direct gap, at L, is allowed: its Kane energy 2|p|²/m is 2.09 eV, as a mean over polarisations (3.1 across c and 0.00 along c). Another strong transition lies only 0.09 eV higher, and isn't counted.", "The polarisations' onsets lie close together: their spread, from where one reaches 1 per μm to where all do, is 0.08 eV.", "Up to 11 eV, the mean ε₂, smoothed, has peaks of 14 at 4.4 eV, 4.9 at 6.5 eV, 8.0 at 7.5 eV and 9.0 at 8.6 eV.", "Sunlight (AM1.5G) offers 3.3 mA/cm² above the band gap of 2.77 eV, of which a film 500 nm thick on a mirror, with no reflection at its front, absorbs 0.4 by direct transitions. With only the radiative loss of a perfect absorber with that gap, a film's efficiency would be 0.8%. With so indirect a gap a real film also absorbs with a phonon's help, as silicon does, and could be far more efficient."]}, "run_times": {"this_property": ["HSE06 single point with band energies (5 atoms, 240 k-points, bands at 2 k-points): 7 s on 16 vCPUs (AMD EPYC).", "r²SCAN single point with independent-particle optics, 2 runs (5 atoms, 375 k-points): 4 s (1 k-point for the optics, 13 empty bands) and 29 s (19 empty bands) on 4 vCPUs (AMD EPYC).", "Together these used 4.1 vCPU-minutes."]}}